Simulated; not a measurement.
{"material": "YNiSi3", "space_group": "Cmmm (65)", "method": "Plane-wave PAW DFT in our DFT code, on a perfect, fully ordered crystal, which may really be disordered, or stable only at another pressure or temperature. The main method, r²SCAN, relaxed it at 0 K within its space group, and searched its primitive cell for a lower electronic or magnetic state. Its Fermi surface is in r²SCAN, PBEsol, LAK (the meta-GGA of Lebeda, Aschebrock and Kümmel), HSE06 and r²SCAN with spin–orbit coupling, all from that structure and any moments, with no further search. Spin–orbit coupling is left out unless it's named. The interpolated bands were cut into sheets at a row of energies, for a thermal mean at 295 K, and Chambers's formula was summed over the electrons' semiclassical orbits on them, without magnetic breakdown. Except in any section on phonons, the scattering isn't calculated. Every state is assumed to have either the same mean free path λ or the same relaxation time, whose size then cancels from the weak-field Hall coefficient. In r²SCAN with spin–orbit coupling the sheets are the program's coarser ones, since the run with the usual ones failed. The Hall tensors for assumed scattering in r²SCAN with spin–orbit coupling, at 295 K, and any bands' parts of them, come instead from further runs, in which our own code summed the weak-field limit of Chambers's formula over the sheets' triangles, with no orbits. Those sheets were cut at the usual accuracy, though in r²SCAN with spin–orbit coupling without the program's optional refinement.", "definitions": "The Hall tensor R is that of E = (R B) × J, and is negative for electrons. Its mean is a third of its trace. The Hall density is 1/|eR|, from that mean, and counts the carriers only for a single round pocket. ρλ is the resistivity times an equal path, and its mean is that of the mean conductivity. The Hall mobility is the size of the mean R over the mean resistivity, so in an anisotropic metal it mixes directions. It's left out where the anisotropy is extreme, or puts it above the mobility for every choice of axes. The ballistic conductance is per area of the named plane. x lies along a, y in the plane of a and b, and z at right angles to both.", "tests": "Our tests, as shares of a Hall tensor's largest component (or of 0.5e-10 m³/C, if that is more), for assumed scattering: in the main method, finer meshes and sheets moved about 4,000 metals' tensors at 0 K by a median 0.3%, about one in 100 by over 10%, and the worst by 56%. Our own sum over the triangles stands in for the orbits where the usual sheets failed, where ρλ differs over tenfold between directions, or where the tensors at 0 and 295 K lie very far apart. In PBEsol, VASP with BoltzTraP2 repeated 131 cells of up to 8 atoms within a median 2.5% for equal paths and 5% for equal times, though a tenth were over about 20% off, and the worst 73%. The finer settings moved the mean transverse magnetoresistance at 100 T nm by a median 0.3% of itself and up to 20%, where it's over 0.001%. HSE06's k-mesh is twice as coarse as the others', and neither it nor the phonons' meshes were tested.", "lab_check": "Our Hall coefficients missed their lab check, which was fixed beforehand for equal paths. In 15 nonmagnetic compounds at room temperature, two of them silicides and none an aluminide, the main method's differed from the measured ones by a median 59%, with one sign wrong, and 5 of 14 elements' signs were wrong too. For equal times the compounds' differed by 57%, with no sign wrong. With the phonons' own scattering they differed by 39%, with no sign wrong, in the 14 that gave a value. Most of the measurements are of films or were read off figures, and three doubtful ones were left out. Other studies of three of our worst misses, which we looked for only afterwards, differ from those used by up to tenfold and lie nearer to ours, so these figures may overstate our errors up to twofold.", "doubts": ["Some of these results are doubtful; see the notes after them."], "with_the_phonons'_scattering": "Its phonons weren't calculated, so its stability is unchecked too.", "Hall_coefficient_at_295_K_for_assumed_scattering_1e-10_m3_C": {"r²SCAN": {"equal_mean_free_paths": {"field along a": -0.807, "field along b": 4.88, "field along c": -4.02, "mean": 0.018}, "equal_relaxation_times": {"field along a": 1.09, "field along b": 2.97, "field along c": 0.03, "mean": 1.36}}, "PBEsol": {"equal_mean_free_paths": {"field along a": -0.71, "field along b": 4.85, "field along c": -3.97, "mean": 0.057}, "equal_relaxation_times": {"field along a": 0.816, "field along b": 3.1, "field along c": 0.054, "mean": 1.32}}, "LAK": {"equal_mean_free_paths": {"field along a": -0.606, "field along b": 4.84, "field along c": -3.53, "mean": 0.235}, "equal_relaxation_times": {"field along a": 1.05, "field along b": 2.95, "field along c": 0.425, "mean": 1.48}}, "HSE06": {"equal_mean_free_paths": {"field along a": -1.02, "field along b": 4.85, "field along c": -4.78, "mean": -0.319}, "equal_relaxation_times": {"field along a": 1.35, "field along b": 2.7, "field along c": -0.027, "mean": 1.34}}, "r²SCAN with spin–orbit coupling": {"equal_mean_free_paths": {"field along a": -0.728, "field along b": 4.89, "field along c": -4.04, "mean": 0.04}, "equal_relaxation_times": {"field along a": 1.1, "field along b": 2.97, "field along c": 0.133, "mean": 1.4}}}, "its_mean_for_equal_paths": {"sign": "The methods disagree on its sign.", "range_across_methods_1e-10_m3_C": 0.554, "as_percent_of_their_mean_size": 410.0, "equal_times_give_the_opposite_sign_in": ["HSE06"]}, "by_band_in_r²SCAN_for_equal_paths": {"about": "The bands near the Fermi level, upwards in energy, but for those with next to no part. Two that a screw axis sticks together on a face of the zone count as one.", "bands": [{"percent_of_the_conductivity": 14.1, "part_of_the_mean_Hall_coefficient_1e-10_m3_C": 2.65}, {"percent_of_the_conductivity": 55.4, "part_of_the_mean_Hall_coefficient_1e-10_m3_C": -1.81}, {"percent_of_the_conductivity": 30.6, "part_of_the_mean_Hall_coefficient_1e-10_m3_C": -0.823}]}, "magnetoresistance": {"about": "The rise of the resistivity in a field, in % and to no finer than 0.001, for equal paths. It depends only on the field times the path. A mean is over fields and currents along x, y and z. These values have no lab check.", "transverse_mean": {"r²SCAN": {"100 T nm": 2.3, "1000 T nm": 58.0}, "PBEsol": {"100 T nm": 2.3, "1000 T nm": 57.0}, "LAK": {"100 T nm": 2.3, "1000 T nm": 58.0}, "HSE06": {"100 T nm": 2.2, "1000 T nm": 58.0}, "r²SCAN with spin–orbit coupling": {"100 T nm": 2.2, "1000 T nm": 57.0}}, "longitudinal_mean": {"r²SCAN": {"100 T nm": 0.95, "1000 T nm": 19.0}, "PBEsol": {"100 T nm": 0.96, "1000 T nm": 19.0}, "LAK": {"100 T nm": 0.96, "1000 T nm": 19.0}, "HSE06": {"100 T nm": 0.93, "1000 T nm": 19.0}, "r²SCAN with spin–orbit coupling": {"100 T nm": 0.89, "1000 T nm": 19.0}}, "in_r²SCAN_at_100_T_nm": {"field along x": {"current along x": 0.45, "current along y": 2.8, "current along z": 0.85}, "field along y": {"current along x": 3.3, "current along y": 2.0, "current along z": 2.5}, "field along z": {"current along x": 1.3, "current along y": 3.0, "current along z": 0.46}}}, "Fermi_surface": {"r²SCAN": {"rho_lambda_1e-16_ohm_m2": {"along a": 14.9, "along b": 49.3, "along c": 16.2, "mean": 20.1}, "mean_speed_1e5_m_s": 7.26, "ballistic_conductance_1e15_S_m2": {"(001)": 0.434, "(100)": 0.464, "(010)": 0.215, "(110)": 0.457, "(101)": 0.422, "(011)": 0.428, "(111)": 0.42}}, "PBEsol": {"rho_lambda_1e-16_ohm_m2": {"along a": 15.1, "along b": 45.4, "along c": 16.4, "mean": 20.1}, "mean_speed_1e5_m_s": 6.86, "ballistic_conductance_1e15_S_m2": {"(001)": 0.43, "(100)": 0.458, "(010)": 0.225, "(110)": 0.452, "(101)": 0.422, "(011)": 0.424, "(111)": 0.419}}, "LAK": {"rho_lambda_1e-16_ohm_m2": {"along a": 14.9, "along b": 50.7, "along c": 16.1, "mean": 20.2}, "mean_speed_1e5_m_s": 7.36, "ballistic_conductance_1e15_S_m2": {"(001)": 0.437, "(100)": 0.465, "(010)": 0.212, "(110)": 0.458, "(101)": 0.421, "(011)": 0.43, "(111)": 0.419}}, "HSE06": {"rho_lambda_1e-16_ohm_m2": {"along a": 14.9, "along b": 53.1, "along c": 16.0, "mean": 20.2}, "mean_speed_1e5_m_s": 8.58, "ballistic_conductance_1e15_S_m2": {"(001)": 0.438, "(100)": 0.462, "(010)": 0.206, "(110)": 0.456, "(101)": 0.422, "(011)": 0.432, "(111)": 0.42}}, "r²SCAN with spin–orbit coupling": {"rho_lambda_1e-16_ohm_m2": {"along a": 15.0, "along b": 49.5, "along c": 16.2, "mean": 20.2}, "mean_speed_1e5_m_s": 7.21, "ballistic_conductance_1e15_S_m2": {"(001)": 0.433, "(100)": 0.462, "(010)": 0.214, "(110)": 0.456, "(101)": 0.421, "(011)": 0.428, "(111)": 0.419}}}, "at_0_K": {"Hall_coefficient_1e-10_m3_C": {"r²SCAN": {"equal_mean_free_paths": {"field along a": -2.2, "field along b": 4.43, "field along c": -5.54, "mean": -1.1}, "equal_relaxation_times": {"field along a": 0.8, "field along b": 2.81, "field along c": -0.651, "mean": 0.985}}}, "largest_change_of_a_component_with_finer_meshes_and_sheets_in_r²SCAN": {"equal_mean_free_paths": {"1e-10_m3_C": 0.027, "percent_of_the_largest_component": 0.5}, "equal_relaxation_times": {"1e-10_m3_C": 0.015, "percent_of_the_largest_component": 0.5}}}, "copper_calculated_likewise": {"Hall_coefficient_at_295_K_1e-10_m3_C": {"with_the_phonons'_scattering": {"r²SCAN": -0.399, "PBEsol": -0.389, "RPBE": -0.477}, "equal_mean_free_paths": {"r²SCAN": -0.357, "PBEsol": -0.358, "LAK": -0.35, "HSE06": -0.375}, "equal_relaxation_times": {"r²SCAN": -0.452, "PBEsol": -0.453, "LAK": -0.444, "HSE06": -0.472}}, "transverse_magnetoresistance_at_100_T_nm_percent": {"r²SCAN": 0.027, "PBEsol": 0.027, "LAK": 0.027, "HSE06": 0.028}}, "structure_in_r²SCAN": {"conventional_cell": {"lengths_A": [3.9235, 20.9344, 3.9567], "angles_deg": [90.0, 90.0, 90.0]}, "primitive_vectors_A": [[1.9617, -10.4672, 0.0], [1.9617, 10.4672, 0.0], [0.0, 0.0, 3.9567]], "fractional_sites": [["Y", 0.8313, 0.1687, 0.0], ["Y", 0.1687, 0.8313, 0.0], ["Ni", 0.6098, 0.3902, 0.5], ["Ni", 0.3902, 0.6098, 0.5], ["Si", 0.5562, 0.4438, 0.0], ["Si", 0.4438, 0.5562, 0.0], ["Si", 0.9438, 0.0562, 0.5], ["Si", 0.0562, 0.9438, 0.5], ["Si", 0.7176, 0.2824, 0.5], ["Si", 0.2824, 0.7176, 0.5]]}, "notes_on_the_results": {"doubts": ["In HSE06 the program warned of a possible lower state, with a gap or unpaired spins, though true metals can get that warning too. None was searched for.", "For a field along at least one axis, the Hall coefficient's sign depends on the scattering.", "In r²SCAN its bands' parts of the mean Hall coefficient for equal paths nearly cancel, so unequal scattering could change even its sign.", "In r²SCAN its ρλ differs 3.3-fold between directions, so a polycrystal's Hall coefficient can lie far from this mean."]}, "run_times": ["r²SCAN relaxation of the crystal, with a search for lower electronic states, in our DFT code (10 atoms): 513 s on 32 vCPUs (Intel Xeon).", "r²SCAN Fermi sheets at 295 K, with their orbits in a magnetic field, in our DFT code (10 atoms): 488 s on 16 vCPUs (Intel Xeon).", "r²SCAN Fermi sheets at 0 K, with their orbits in a magnetic field, in our DFT code, 2 runs (10 atoms): 37 to 161 s each on 16 vCPUs (AMD EPYC, Intel Xeon).", "PBEsol Fermi sheets at 295 K, with their orbits in a magnetic field, in our DFT code (10 atoms): 338 s on 16 vCPUs (Intel Xeon).", "LAK Fermi sheets at 295 K, with their orbits in a magnetic field, in our DFT code (10 atoms): 215 s on 16 vCPUs (AMD EPYC).", "HSE06 Fermi sheets at 295 K, with their orbits in a magnetic field, in our DFT code (10 atoms): 295 s on 16 vCPUs (Intel Xeon).", "r²SCAN with spin–orbit coupling Fermi sheets at 295 K, with their orbits in a magnetic field, in our DFT code, in which at least one calculation stopped for want of memory: 435 s on 16 vCPUs (Intel Xeon).", "r²SCAN with spin–orbit coupling Fermi sheets at 295 K, with their orbits in a magnetic field, in our DFT code (10 atoms): 173 s on 16 vCPUs (Intel Xeon).", "r²SCAN with spin–orbit coupling Fermi sheets at 295 K, for the sum over their triangles, in our DFT code (10 atoms): 129 s on 16 vCPUs (AMD EPYC)."]}